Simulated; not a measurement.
{"formula": "Ag4Al5", "space_group": "P-1", "property": "Bader charges", "method": {"name": "r²SCAN, with Bader's analysis of the density", "program": "our DFT code", "known_error": "In our tests on over 100 crystals, our DFT code's and VASP's mean charges of an element differed by 0.01 e in the median, and by about 0.3 e at most, in perchlorates, where our DFT code's match a calculation with all the electrons."}, "notes": ["A Bader charge is not an oxidation state: in a salt it's usually smaller, and in an alloy it also counts how the atoms share the space.", "Our own script averages the atoms' charges, and gives any maximum of the density on a bond between two like atoms of a non-metal or metalloid to those atoms.", "Electrons between the atoms, as in an electride, count as an atom's unless the density has a maximum there."], "structure": {"cell": {"a": 4.997, "b": 5.001, "c": 7.319, "alpha": 70.77, "beta": 89.83, "gamma": 60.48}, "sites": [["Ag", "2i", 0.0995, 0.1258, 0.324], ["Ag", "2i", 0.4321, 0.4532, 0.3265], ["Al", "1a", 0, 0, 0], ["Al", "2i", 0.2279, 0.2166, 0.6632], ["Al", "2i", 0.3361, 0.3284, 0.9991]], "relaxed_in": "r²SCAN", "starting_structure": "a calculated one from the Alexandria database"}, "values": {"mean_charges_e": {"Ag": -0.75, "Al": 0.6}, "mean_basin_volumes_Å3": {"Ag": 20.0, "Al": 13.5}}, "ground_state": {"method": "r²SCAN", "program": "our DFT code", "energy_above_hull_meV_per_atom": 38, "magnetic_order": "none"}, "run_times": {"this_property": ["Our DFT code, r²SCAN single point with Bader charges (9 atoms, 600 k-points): 16 s on 16 vCPUs (AMD EPYC)."]}}